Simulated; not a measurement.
{"formula": "KHgScCl6", "space_group": "P-31c", "property": "effective masses", "method": {"name": "r²SCAN+rVV10 without spin–orbit coupling or phonons, as the bare bands' conductivity masses, averaged over each edge's carriers at 300 K", "program": "The DFT code and BoltzTraP2 26.3.1", "known_error": "We have no test on bands as narrow as its holes', whose masses depend strongly on the functional, and whose real carriers often hop as small polarons, while in our tests the electrons' masses of 12 semiconductors were 8% off HSE06's."}, "notes": ["A carrier's mass is the harmonic mean over directions.", "The distance to the next band is the least at one k-point, among the states within 0.1 eV of the edge.", "Spin–orbit coupling on its heavy atoms can change the masses markedly.", "Spin–orbit coupling splits a degenerate valence top, and can make the holes' density-of-states mass lighter.", "Values are capped at 50 mₑ. A heavier mass is only rough, and the interpolation's noise can make it far too light.", "The remaining notes are on the crystal's structure and ground state.", "The gap of a halide in r²SCAN+rVV10 is typically 25 to 35% too narrow, by our tests."], "values": {"electron_mass_mₑ": 1.6, "electron_masses_by_direction_mₑ": {"in the ab plane": 1.1, "along c": "over 50"}, "electron_density_of_states_mass_mₑ": 2.8, "effective_density_of_conduction_states_at_300_K_per_cm3": 1.1e+20, "conduction_bottom_at": "Γ", "distance_to_the_next_conduction_band_eV": 0.0, "hole_mass_mₑ": 9.9, "hole_masses_by_direction_mₑ": {"in the ab plane": 6.8, "along c": "over 50"}, "hole_density_of_states_mass_mₑ": 20, "effective_density_of_valence_states_at_300_K_per_cm3": 2.2e+21, "valence_top_at": "Γ", "distance_to_the_next_valence_band_eV": 0.0}, "structure": {"cell": {"a": 6.732, "c": 13.061}, "sites": [["K", "2b", 0, 0, 0], ["Hg", "2c", "1/3", "2/3", 0.25], ["Sc", "2d", "2/3", "1/3", 0.25], ["Cl", "12i", 0.02, 0.3815, 0.6376]], "relaxed_in": "r²SCAN+rVV10", "starting_structure": "a calculated one from the Alexandria database"}, "ground_state": {"method": "r²SCAN+rVV10", "program": "dft", "energy_above_hull_meV_per_atom": 26, "magnetic_order": "none"}, "notes_on_the_results": {"notes": ["Electrons, whose edge lies at Γ: 1.10 mₑ in the ab plane and 200 along c, with a harmonic mean of 1.64. Their density-of-states mass, with all bands and valleys, is 2.75 mₑ. At the edge's own wavevector, the next band lies 0.01 eV higher. Among the states within 0.1 eV of the edge, that vertical distance falls to zero.", "Holes, whose edge lies at Γ: 6.82 mₑ in the ab plane and 100 along c, with a harmonic mean of 9.89. Their density-of-states mass, with all bands and valleys, is 19.6 mₑ. Two bands meet at the edge, to within 5 meV."]}, "run_times": {"this_property": ["r²SCAN+rVV10 single point with band energies, 4 runs (18 atoms, 32 k-points): from 7 s (bands at 24 k-points) to 82 s (bands at 320 k-points) on 16 vCPUs (Intel Xeon), summing to 2.9 min.", "r²SCAN+rVV10 single point with band energies (18 atoms, 32 k-points, bands at 1 k-point): 30 s on 4 vCPUs (Intel Xeon).", "BoltzTraP2, band interpolation and Boltzmann transport (18 atoms, 8 bands, 72 irreducible k-points): 3 s on 4 vCPUs (AMD EPYC).", "Together these used 48 vCPU-minutes."]}}